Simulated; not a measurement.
{"material": "KTaO₃/LaScO₃ on SrHfO₃(001)", "family": "junctions of perovskite oxides", "design": {"substrate": "SrHfO3", "face": "001", "first": "KTaO3", "second": "LaScO3"}, "junction": "KTaO₃/LaScO₃ on SrHfO₃(001)", "structure": "perovskite", "substrate": "SrHfO₃", "face": "(001)", "method": {"program": "dft", "version": "0.2.0 for most permittivities and relaxations of superlattices", "settings": "PAW at 520 eV. Each layer is relaxed in r²SCAN as a strained bulk crystal. Its band edges are those of a dielectric-dependent hybrid, which is PBE0 with its share of exact exchange set once to the inverse of the layer's electronic permittivity in r²SCAN. r²SCAN adds the shifts from a finer k-mesh and from spin–orbit coupling. The potentials at the atoms of an r²SCAN superlattice line up the two layers, whose middles are held while the interfaces relax, and the barriers are the mean of its two interfaces'."}, "check_against_measurements": {"summary": "The barrier for holes was compared with five measured junctions (Schafranek et al., 2011; Treske et al., 2015; Baniecki et al., 2017; Kim et al., 2019; Hoffmann et al., 2026), which are too few for a verdict. Two of the five are photoemission values that their authors think 0.3 and 0.4 eV too small, and two more junctions were left out since laboratories disagree. Its mean error was 0.58 eV in a value, more than the measured values' mean size of 0.34 eV, and 0.43 eV in a change between two junctions, which beats predicting no change (0.73 eV) only through one of the five. Two barriers calculated as 1.1 eV were measured as 0.16 and 0.30 eV, and one calculated as −0.54 eV as 0.15 eV. HSE06, which hadn't been chosen beforehand, did better on the same five, with 0.37 eV in a value and 0.16 eV in a change. The barrier for electrons did worse than predicting no change, with a mean error of 1.2 eV on six junctions, whose values were derived from valence offsets and gaps, or from tunnelling fits that their authors call underestimates (Kim et al., 2017 and 2019; Cho et al., 2021). Alloys and the gaps are unchecked.", "properties": {"barrier for holes": {"bar": "missed, with too few cases, an error in a change of 0.43 eV, against a bar of 0.35 and 0.73 for predicting no change, and an error in a value of 0.58 eV, against a bar of 0.17", "least_change_taken_as_resolved": "0.75 eV"}}, "failed": {"barrier for electrons": "an error in a change of 0.83 eV, against a bar of 0.13 and 0.27 for predicting no change"}}, "warnings": "An alloy is one small ordered cell, the interfaces are undoped, and the atoms don't vibrate. Whether a layer could be grown, or would relax its strain, separate or take another structure, is untested. Each bulk layer keeps a centre of inversion, so a ferroelectric is calculated unpolarised. The superlattice's free planes can polarise. In five junctions with a titanate, barring their moves in the plane changed the r²SCAN line-up by up to 0.05 eV. Relaxed in the DFT code's r²SCAN, eleven alloys' lattice constants lay from 0.1% below to 0.8% above the interpolated ones, so an alloy's strains can be out by that much. Two B cations in equal amounts are in rock-salt order, whose gap may be far from a random alloy's. The layers share an AO plane at one interface and a BO₂ plane at the other, and the barriers are the mean of the two. Those planes leave no charge even where the cations' valences differ, so any electron gas is left out.", "definitions": "The barrier for electrons is the second layer's conduction edge less the first's, and that for holes is the first's valence edge less the second's. Of the four methods, the last is the result, and the only one that the check against measurements speaks of. The substrate only sets the lattice in the plane. Strain is positive under tension, against a lattice that in an alloy is interpolated linearly between calculated ones.", "barriers_from_the_first_layer_into_the_second_eV": {"r²SCAN": {"electrons": 1.911, "holes": 0.048}, "HSE06": {"electrons": 2.298, "holes": 0.057}, "dielectric-dependent hybrid": {"electrons": 2.292, "holes": 0.149}, "that hybrid with spin–orbit coupling": {"electrons": 2.437, "holes": 0.127}}, "calculated_alignment": "straddling (type I)", "layers": [{"material": "KTaO₃", "is_an_ordered_model_of_an_alloy": false, "strains_along_the_cell_vectors_in_the_plane_percent": [2.43, 2.43], "principal_strains_in_the_plane_percent": [2.43, 2.43], "strain_along_the_growth_percent": -0.81, "mean_bonds_A": {"Ta–O": 2.022}, "mean_B_O_B_angles_degrees": {"in the plane": 180.0, "across the plane": 180.0}, "electronic_permittivity_r2scan": 4.99, "share_of_exact_exchange": 0.2, "orbitals_of_the_edges_r2scan": {"valence": {"O 2p": 1.0}, "conduction": {"Ta 5d": 1.0}}, "gap_eV": {"r²SCAN": 2.45, "HSE06": 3.391, "dielectric-dependent hybrid": 3.701, "that hybrid with spin–orbit coupling": 3.568}, "structure_before_relaxing_A": {"symbols": ["O", "O", "O", "O", "O", "O", "O", "O", "O", "O", "O", "O", "Ta", "Ta", "Ta", "Ta", "K", "K", "K", "K"], "cell": [[5.78, 0.0, 0.0], [0.0, 5.78, 0.0], [0.0, 0.0, 7.865969]], "positions": [[1.3005, 1.5895, -0.196659], [4.1905, 1.3005, 0.196659], [1.5895, 4.4795, -0.196659], [4.4795, 4.1905, 0.196659], [0.288985, 0.0, 1.966492], [2.601015, 2.89, 1.966492], [1.3005, 1.5895, 4.129644], [4.1905, 1.3005, 3.736325], [1.5895, 4.4795, 4.129644], [4.4795, 4.1905, 3.736325], [-0.288985, 0.0, 5.899477], [3.178985, 2.89, 5.899477], [0.0, 0.0, 0.0], [2.89, 2.89, 0.0], [0.0, 0.0, 3.932984], [2.89, 2.89, 3.932984], [2.89, 0.0, 1.966492], [0.0, 2.89, 1.966492], [2.89, 0.0, 5.899477], [0.0, 2.89, 5.899477]]}, "structure_after_relaxing_A": {"symbols": ["O", "O", "O", "O", "O", "O", "O", "O", "O", "O", "O", "O", "Ta", "Ta", "Ta", "Ta", "K", "K", "K", "K"], "cell": [[5.78, 0.0, 0.0], [0.0, 5.78, 0.0], [0.0, 0.0, 7.91509]], "positions": [[1.445002, 1.444998, 7.915083], [4.335002, 1.445002, 7e-06], [1.444998, 4.334998, 7.915083], [4.334998, 4.335002, 7e-06], [2.1e-05, 0.0, 1.978772], [2.889979, 2.89, 1.978772], [1.445002, 1.444998, 3.957552], [4.335002, 1.445002, 3.957538], [1.444998, 4.334998, 3.957552], [4.334998, 4.335002, 3.957538], [5.779979, -0.0, 5.936317], [2.890021, 2.89, 5.936317], [0.0, 0.0, 0.0], [2.89, 2.89, 0.0], [0.0, 0.0, 3.957545], [2.89, 2.89, 3.957545], [2.89, 1.1e-05, 1.978772], [-0.0, 2.890011, 1.978772], [2.89, -1.1e-05, 5.936317], [0.0, 2.889989, 5.936317]]}}, {"material": "LaScO₃", "is_an_ordered_model_of_an_alloy": false, "strains_along_the_cell_vectors_in_the_plane_percent": [0.82, 0.82], "principal_strains_in_the_plane_percent": [0.82, 0.82], "strain_along_the_growth_percent": -0.76, "mean_bonds_A": {"Sc–O": 2.112}, "mean_B_O_B_angles_degrees": {"in the plane": 149.6, "across the plane": 146.5}, "electronic_permittivity_r2scan": 4.63, "share_of_exact_exchange": 0.216, "orbitals_of_the_edges_r2scan": {"valence": {"O 2p": 0.959, "La 5p": 0.011, "La 5d": 0.02, "La 4f": 0.006}, "conduction": {"O 2p": 0.021, "Sc 3d": 0.629, "La 5d": 0.096, "La 4f": 0.253}}, "gap_eV": {"r²SCAN": 4.41, "HSE06": 5.746, "dielectric-dependent hybrid": 6.143, "that hybrid with spin–orbit coupling": 6.132}, "structure_before_relaxing_A": {"symbols": ["O", "O", "O", "O", "O", "O", "O", "O", "O", "O", "O", "O", "Sc", "Sc", "Sc", "Sc", "La", "La", "La", "La"], "cell": [[5.78, 0.0, 0.0], [0.0, 5.78, 0.0], [0.0, 0.0, 8.067382]], "positions": [[1.3005, 1.5895, -0.201702], [4.1905, 1.3005, 0.201702], [1.5895, 4.4795, -0.201702], [4.4795, 4.1905, 0.201702], [0.288976, 0.0, 2.016846], [2.601024, 2.89, 2.016846], [1.3005, 1.5895, 4.235393], [4.1905, 1.3005, 3.831989], [1.5895, 4.4795, 4.235393], [4.4795, 4.1905, 3.831989], [-0.288976, 0.0, 6.050537], [3.178976, 2.89, 6.050537], [0.0, 0.0, 0.0], [2.89, 2.89, 0.0], [0.0, 0.0, 4.033691], [2.89, 2.89, 4.033691], [2.89, 0.0, 2.016846], [0.0, 2.89, 2.016846], [2.89, 0.0, 6.050537], [0.0, 2.89, 6.050537]]}, "structure_after_relaxing_A": {"symbols": ["O", "O", "O", "O", "O", "O", "O", "O", "O", "O", "O", "O", "Sc", "Sc", "Sc", "Sc", "La", "La", "La", "La"], "cell": [[5.78, 0.0, 0.0], [0.0, 5.78, 0.0], [0.0, 0.0, 8.045008]], "positions": [[1.191847, 1.706589, 7.62453], [4.081847, 1.183411, 0.420477], [1.698153, 4.596589, 7.62453], [4.588153, 4.073411, 0.420477], [0.576651, 0.186696, 2.011252], [2.313349, 3.076696, 2.011252], [1.191847, 1.706589, 4.442981], [4.081847, 1.183411, 3.602027], [1.698153, 4.596589, 4.442981], [4.588153, 4.073411, 3.602027], [5.203349, -0.186696, 6.033756], [3.466651, 2.703304, 6.033756], [-0.0, 0.0, -0.0], [2.89, 2.89, -0.0], [0.0, 0.0, 4.022504], [2.89, 2.89, 4.022504], [2.941323, -0.236869, 2.011252], [-0.051323, 2.653131, 2.011252], [2.838677, 0.236869, 6.033756], [0.051323, 3.126869, 6.033756]]}}], "superlattice": {"thicknesses_A": {"KTaO₃": 21.8, "LaScO₃": 26.1}, "atoms_held": [1, 3, 6, 8, 11, 14, 17, 20, 23, 26, 29, 31, 34, 36, 39, 42, 45, 48, 51, 53, 56, 59, 63, 66, 70, 73, 76, 79, 82, 85, 89, 92, 95, 98, 102, 105, 108, 111, 115, 118], "structure_before_relaxing_A": {"symbols": ["O", "O", "O", "O", "O", "O", "O", "O", "O", "O", "O", "O", "O", "O", "O", "O", "O", "O", "O", "O", "O", "O", "O", "O", "O", "O", "O", "O", "O", "O", "O", "O", "O", "Ta", "Ta", "Ta", "Ta", "Ta", "Ta", "Ta", "Ta", "Ta", "Ta", "Ta", "K", "K", "K", "K", "K", "K", "K", "K", "K", "K", "K", "O", "O", "O", "O", "O", "O", "O", "O", "O", "O", "O", "O", "O", "O", "O", "O", "O", "O", "O", "O", "O", "O", "O", "O", "O", "O", "O", "O", "O", "O", "O", "O", "O", "O", "O", "O", "O", "O", "O", "Sc", "Sc", "Sc", "Sc", "Sc", "Sc", "Sc", "Sc", "Sc", "Sc", "Sc", "Sc", "Sc", "La", "La", "La", "La", "La", "La", "La", "La", "La", "La", "La", "La", "La"], "cell": [[5.78, 0.0, 0.0], [0.0, 5.78, 0.0], [0.0, 0.0, 47.912774]], "positions": [[1.445002, 1.444998, 47.912767], [1.445002, 1.444998, 7.915083], [1.445002, 1.444998, 15.830173], [4.335002, 1.445002, 7.915097], [4.335002, 1.445002, 15.830187], [1.444998, 4.334998, 47.912767], [1.444998, 4.334998, 7.915083], [1.444998, 4.334998, 15.830173], [4.334998, 4.335002, 7.915097], [4.334998, 4.335002, 15.830187], [2.1e-05, 0.0, 1.978772], [2.1e-05, 0.0, 9.893862], [2.1e-05, 0.0, 17.808952], [2.889979, 2.89, 1.978772], [2.889979, 2.89, 9.893862], [2.889979, 2.89, 17.808952], [1.445002, 1.444998, 3.957552], [1.445002, 1.444998, 11.872642], [1.445002, 1.444998, 19.787732], [4.335002, 1.445002, 3.957538], [4.335002, 1.445002, 11.872628], [4.335002, 1.445002, 19.787718], [1.444998, 4.334998, 3.957552], [1.444998, 4.334998, 11.872642], [1.444998, 4.334998, 19.787732], [4.334998, 4.335002, 3.957538], [4.334998, 4.335002, 11.872628], [4.334998, 4.335002, 19.787718], [5.779979, 0.0, 5.936317], [5.779979, 0.0, 13.851407], [2.890021, 2.89, 5.936317], [2.890021, 2.89, 13.851407], [2.890021, 2.89, 21.766497], [0.0, 0.0, 0.0], [0.0, 0.0, 7.91509], [0.0, 0.0, 15.83018], [2.89, 2.89, 7.91509], [2.89, 2.89, 15.83018], [0.0, 0.0, 3.957545], [0.0, 0.0, 11.872635], [0.0, 0.0, 19.787725], [2.89, 2.89, 3.957545], [2.89, 2.89, 11.872635], [2.89, 2.89, 19.787725], [2.89, 1.1e-05, 1.978772], [2.89, 1.1e-05, 9.893862], [2.89, 1.1e-05, 17.808952], [0.0, 2.890011, 1.978772], [0.0, 2.890011, 9.893862], [0.0, 2.890011, 17.808952], [2.89, 5.779989, 5.936317], [2.89, 5.779989, 13.851407], [0.0, 2.889989, 5.936317], [0.0, 2.889989, 13.851407], [0.0, 2.889989, 21.766497], [1.191847, 1.706589, 23.357272], [1.191847, 1.706589, 31.40228], [1.191847, 1.706589, 39.447288], [4.081847, 1.183411, 24.198227], [4.081847, 1.183411, 32.243235], [4.081847, 1.183411, 40.288243], [4.081847, 1.183411, 0.420477], [1.698153, 4.596589, 23.357272], [1.698153, 4.596589, 31.40228], [1.698153, 4.596589, 39.447288], [4.588153, 4.073411, 24.198227], [4.588153, 4.073411, 32.243235], [4.588153, 4.073411, 40.288243], [4.588153, 4.073411, 0.420477], [0.576651, 0.186696, 25.789002], [0.576651, 0.186696, 33.83401], [0.576651, 0.186696, 41.879018], [2.313349, 3.076696, 25.789002], [2.313349, 3.076696, 33.83401], [2.313349, 3.076696, 41.879018], [1.191847, 1.706589, 28.220731], [1.191847, 1.706589, 36.265739], [1.191847, 1.706589, 44.310747], [4.081847, 1.183411, 27.379777], [4.081847, 1.183411, 35.424785], [4.081847, 1.183411, 43.469793], [1.698153, 4.596589, 28.220731], [1.698153, 4.596589, 36.265739], [1.698153, 4.596589, 44.310747], [4.588153, 4.073411, 27.379777], [4.588153, 4.073411, 35.424785], [4.588153, 4.073411, 43.469793], [5.203349, 5.593304, 21.766498], [5.203349, 5.593304, 29.811506], [5.203349, 5.593304, 37.856514], [5.203349, 5.593304, 45.901522], [3.466651, 2.703304, 29.811506], [3.466651, 2.703304, 37.856514], [3.466651, 2.703304, 45.901522], [0.0, 0.0, 23.77775], [0.0, 0.0, 31.822758], [0.0, 0.0, 39.867766], [2.89, 2.89, 23.77775], [2.89, 2.89, 31.822758], [2.89, 2.89, 39.867766], [2.89, 2.89, 0.0], [0.0, 0.0, 27.800254], [0.0, 0.0, 35.845262], [0.0, 0.0, 43.89027], [2.89, 2.89, 27.800254], [2.89, 2.89, 35.845262], [2.89, 2.89, 43.89027], [2.941323, 5.543131, 25.789002], [2.941323, 5.543131, 33.83401], [2.941323, 5.543131, 41.879018], [5.728677, 2.653131, 25.789002], [5.728677, 2.653131, 33.83401], [5.728677, 2.653131, 41.879018], [2.838677, 0.236869, 21.766498], [2.838677, 0.236869, 29.811506], [2.838677, 0.236869, 37.856514], [2.838677, 0.236869, 45.901522], [0.051323, 3.126869, 29.811506], [0.051323, 3.126869, 37.856514], [0.051323, 3.126869, 45.901522]]}, "structure_after_relaxing_A": {"symbols": ["O", "O", "O", "O", "O", "O", "O", "O", "O", "O", "O", "O", "O", "O", "O", "O", "O", "O", "O", "O", "O", "O", "O", "O", "O", "O", "O", "O", "O", "O", "O", "O", "O", "Ta", "Ta", "Ta", "Ta", "Ta", "Ta", "Ta", "Ta", "Ta", "Ta", "Ta", "K", "K", "K", "K", "K", "K", "K", "K", "K", "K", "K", "O", "O", "O", "O", "O", "O", "O", "O", "O", "O", "O", "O", "O", "O", "O", "O", "O", "O", "O", "O", "O", "O", "O", "O", "O", "O", "O", "O", "O", "O", "O", "O", "O", "O", "O", "O", "O", "O", "O", "Sc", "Sc", "Sc", "Sc", "Sc", "Sc", "Sc", "Sc", "Sc", "Sc", "Sc", "Sc", "Sc", "La", "La", "La", "La", "La", "La", "La", "La", "La", "La", "La", "La", "La"], "cell": [[5.78, 0.0, 0.0], [0.0, 5.78, 0.0], [0.0, 0.0, 47.912774]], "positions": [[1.349613, 1.43687, 47.49386], [1.445002, 1.444998, 7.915083], [1.412224, 1.426637, 15.813547], [4.335002, 1.445002, 7.915097], [4.30904, 1.472409, 15.847509], [1.425787, 4.439282, 47.489136], [1.444998, 4.334998, 7.915083], [1.41965, 4.3581, 15.811899], [4.334998, 4.335002, 7.915097], [4.300385, 4.315054, 15.850174], [0.120748, -0.002584, 1.939955], [2.1e-05, 0.0, 9.893862], [0.033951, -0.021763, 17.806613], [2.756952, 2.892794, 2.04521], [2.889979, 2.89, 9.893862], [2.792236, 2.8681, 17.802368], [1.422627, 1.413949, 4.000007], [1.445002, 1.444998, 11.872642], [1.450526, 1.3872, 19.934012], [4.329903, 1.462253, 3.925212], [4.335002, 1.445002, 11.872628], [4.333803, 1.427605, 19.680505], [1.42273, 4.368116, 4.003005], [1.444998, 4.334998, 11.872642], [1.5082, 4.374712, 19.927906], [4.329238, 4.322844, 3.92656], [4.334998, 4.335002, 11.872628], [4.309363, 4.34377, 19.693764], [5.747976, 0.000862, 5.93998], [5.779979, 0.0, 13.851407], [2.882396, 2.88985, 5.950184], [2.890021, 2.89, 13.851407], [3.113868, 2.761181, 21.668332], [-0.053378, 0.029252, 0.008353], [0.0, 0.0, 7.91509], [0.14265, 0.007374, 15.826696], [2.89, 2.89, 7.91509], [3.022364, 2.898092, 15.827268], [0.154905, 0.000858, 3.986329], [0.0, 0.0, 11.872635], [-0.030101, 0.145066, 19.796732], [3.039899, 2.892037, 3.933385], [2.89, 2.89, 11.872635], [2.918924, 3.059033, 19.784696], [2.93932, 0.007039, 2.005001], [2.89, 1.1e-05, 9.893862], [2.915917, 0.049113, 17.772876], [0.039637, 2.897205, 1.998833], [0.0, 2.890011, 9.893862], [0.045346, 2.932131, 17.790235], [2.936043, 5.78119, 5.952074], [2.89, 5.779989, 13.851407], [0.038429, 2.890747, 5.95343], [0.0, 2.889989, 13.851407], [0.023692, 2.995679, 21.834095], [1.391486, 1.555917, 23.517604], [1.191847, 1.706589, 31.40228], [1.193287, 1.705502, 39.449259], [4.161703, 1.202026, 24.061559], [4.081847, 1.183411, 32.243235], [4.085597, 1.19052, 40.296953], [4.366352, 1.38822, 0.012064], [1.841155, 4.662057, 23.462921], [1.698153, 4.596589, 31.40228], [1.694407, 4.596296, 39.446968], [4.582605, 4.123488, 24.237667], [4.588153, 4.073411, 32.243235], [4.5819, 4.080887, 40.301386], [4.41263, 4.350887, -0.004101], [0.566262, 0.155803, 25.811428], [0.576651, 0.186696, 33.83401], [0.56761, 0.186051, 41.870748], [2.334382, 3.088165, 25.801863], [2.313349, 3.076696, 33.83401], [2.316588, 3.079446, 41.869968], [1.209954, 1.705771, 28.221014], [1.191847, 1.706589, 36.265739], [1.126226, 1.757256, 44.258763], [4.104172, 1.200234, 27.354227], [4.081847, 1.183411, 35.424785], [4.042635, 1.138348, 43.516712], [1.707879, 4.596473, 28.234907], [1.698153, 4.596589, 36.265739], [1.762665, 4.658172, 44.256406], [4.609797, 4.067522, 27.392238], [4.588153, 4.073411, 35.424785], [4.632262, 4.026901, 43.543187], [5.445273, 5.740147, 21.689696], [5.203661, 5.597974, 29.815836], [5.203349, 5.593304, 37.856514], [5.338604, 5.693671, 45.884109], [3.474952, 2.699962, 29.816011], [3.466651, 2.703304, 37.856514], [3.342468, 2.733071, 45.867864], [0.088344, -0.038909, 23.809931], [0.0, 0.0, 31.822758], [-0.003885, 0.001012, 39.859787], [2.886624, 2.906358, 23.816453], [2.89, 2.89, 31.822758], [2.890423, 2.891209, 39.862046], [2.9003, 2.937563, 0.00426], [0.008612, 0.000767, 27.80436], [0.0, 0.0, 35.845262], [0.02656, -0.015456, 43.86658], [2.908261, 2.902571, 27.80546], [2.89, 2.89, 35.845262], [2.856033, 2.879048, 43.879854], [2.962467, 5.572233, 25.755708], [2.941323, 5.543131, 33.83401], [2.935793, 5.537771, 41.879622], [5.748124, 2.65867, 25.774297], [5.728677, 2.653131, 33.83401], [5.727823, 2.645697, 41.884004], [2.888634, 0.264142, 21.943668], [2.839091, 0.240068, 29.81082], [2.838677, 0.236869, 37.856514], [2.880083, 0.17482, 45.905098], [0.059449, 3.128856, 29.801201], [0.051323, 3.126869, 37.856514], [-0.046325, 3.023858, 45.915183]]}}, "run_times": ["r²SCAN relaxation of a strained layer in the DFT code, 4 runs (20 atoms): 20 to 46 s each on 16 vCPUs (AMD EPYC).", "r²SCAN bands and permittivity of a strained layer in the DFT code, 2 runs (20 atoms): 63 to 81 s each on 16 vCPUs (AMD EPYC, Intel Xeon).", "r²SCAN, HSE06, dielectric-dependent hybrid and spin–orbit levels of a strained layer in the DFT code, 2 runs (20 atoms): 128 to 148 s each on 16 vCPUs (AMD EPYC, Intel Xeon).", "r²SCAN relaxation of the superlattice (120 atoms): 240 s on 16 vCPUs (AMD EPYC)."]}